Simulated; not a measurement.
{"property": "capture of carriers at a defect's level", "host": "α-quartz SiO₂", "formula": "SiO2", "space_group": "P3_221", "defect": "an interstitial N", "symbol": "N_i", "level": "(0/-1)", "series": ["Capture at the levels of N_i in α-quartz SiO₂", "Capture at the (0/-1) level of N_i in α-quartz SiO₂, alone and with a neighbouring defect", "Capture at the (0/-1) level of interstitials in α-quartz SiO₂", "Capture at the (0/-1) level of interstitial N, in several hosts"], "method": "Every value is calculated by DFT, and not measured, in our plane-wave PAW DFT code. Each is under its method's name: the screened hybrid HSE06; DD-r²SCAN, which is r²SCAN with a share of 1/ε∞ = 0.417 of unscreened exact exchange; the middle-range hybrid HISS; or plain r²SCAN, whose gap is too narrow. The cell has 144 sites, on r²SCAN's lattice, with one mean-value k-point and smooth cutoffs centred on 510 eV (HSE06 and HISS) and 540 eV (DD-r²SCAN and r²SCAN). Each charge's start came from a search of many sites, shapes and spins in r²SCAN and HSE06. HSE06 relaxed those starts. To find two states that a downhill path joins, one charge's structure is then given the other charge and relaxed. Each method relaxed both states at those spins, and followed each along the line through the minima, with closed shells kept unpolarised. Lower electronic states were searched for at both minima's structures, and not at the other points. The points take a looser SCF tolerance than the default, which moved a test's energy by under 0.2 meV. Where the carrier leaves its orbital on the defect, the difference of the two curves is extended as a straight line. Levels have Kumagai and Oba's correction (Phys. Rev. B 89, 195205), and count from that method's own band edges. The ions beyond the cell are added, as a second vibration that a point charge displaces, to the relaxation energies, Huang–Rhys factors, light, barriers and cross-sections. Cross-sections follow Alkauskas, Yan and Van de Walle (Phys. Rev. B 90, 075202), on each method's anharmonic curves. All take HSE06's electron–phonon coupling with the bands within 26 meV of the edge, uncorrected for the cell's charge, and a point charge's Sommerfeld factor at HSE06's harmonic mean mass. That analysis is by our own code. There is no spin–orbit coupling, dispersion term, vibrational entropy or narrowing of the gap by vibrations.", "lab_check": {"result": "This kind missed most of the marks that were set before it was compared with measurements. Only its levels passed. The figures are HSE06's, mostly for Si, Ge and GaN, and no gate oxide or silicon nitride was checked.", "levels": "Passed in HSE06 and DD-r²SCAN, and missed in the other two. 55 of 57 were found, and missed by 0.13 eV on average (10% of the gap), and by up to 0.67. DD-r²SCAN's missed by 0.13, HISS's by 0.18 and r²SCAN's by 0.28. Differences within a host missed by 0.14 eV, which is 90% of their mean size, though those over 0.2 eV had the right sign in 93% of pairs. The only three in oxides (Ga₂O₃ and ZnO) were all about 0.4 eV too shallow (34 to 71% of their depth). HSE06's gaps of GaN and AlN are 8% too narrow, and the other hybrids' 5 to 16% too wide. Oxides' gaps may be further off.", "relaxation_energies": "Missed. 20 were too large by 0.17 eV on average (53% of the measured mean), as an offset and not a factor, and the other hybrids' were larger still. In GaN about 0.07 eV of that comes from how the measured ones are defined. Changes within a host were good to 28%, and those over 0.1 eV had the right sign in 96% of pairs. Ten phonon energies were 37% too low, largely as they leave out the ions beyond the cell.", "light": "Missed. All 16 energies were too low, by 0.45 eV on average (17%; DD-r²SCAN's missed by 12% and HISS's by 11%) and by up to 1.3 in ZnO, though changes over 0.2 eV within a host all had the right sign. Ten widths in GaN were within 11% on average, but their order was unreliable.", "cross_sections": "Missed badly. 30 of 44 got a value. The 16 that release under three times their relaxation energy were off by a median factor of 10, and by up to 10⁵. The other 14 were off by a median factor of about 6,000, and by up to 10¹⁰ or more, nearly all too low, as were all 7 at attractive centres.", "barriers": "Missed. The cross-sections' own had a value for only 11, which missed by 0.02 eV on average, or as much as their size. Of the 16 classical barriers on the curves, 8 were under 0.1 eV, and the rest were 0.12 to 2.3 eV. So a high barrier or a small cross-section here doesn't show that the real capture is slow."}, "known_error": "A random sample, of 69 levels of 25 defects, was repeated in HSE06 in a cell about twice as large, at one k-point. In gaps over 2 eV the levels moved by 0.3% of the gap on average, the relaxation energies by 1.5% of their mean and the barriers by 5% of theirs. In narrower gaps those were 1.3%, 7% and 27%, the last mostly in a few cases. Cross-sections typically moved under twofold, but at worst by over 10⁵ (in Ge). By the later, fuller set of those repeats, about one in nine distances between the minima, and one in seven Huang–Rhys factors, moved by 10% or more. Searching 26 crossings in all coordinates changed their barriers by about 20% of their mean, and lowered 5 by over 0.1 eV. In a small cell, VASP's HSE06 repeated 172 sums of the two relaxation energies to 0.3% of their mean in the wider gaps, and to 0.5% in the narrower. In one more it ended in another electronic state, and was 55% higher. A barrier that rests on an extended curve is rough. Searching 47 defects again, with three times the random moves, found a state that was over 0.1 eV lower at 5 of their 154 stable charges (3%), all in oxides.", "definitions": "Q is the mass-weighted distance along the straight line from the higher charge's minimum (x = 0) to the lower's (x = 1). A charge's relaxation energy is its energy at the other's structure above its own minimum. Its phonon energy is from the cell's curvature along Q about that minimum, and its Huang–Rhys factor counts the phonons in its relaxation. A barrier on the curves is the least classical energy at which the two states meet, with the carrier at its band's edge. Tunnelling or a crossing off the line can make a real activation energy far lower, and a repulsive centre's field adds to it. Marcus's is (released − λ)²/4λ, for the mean relaxation energy λ, where the two are within twofold. A capture is inverted if it releases more than the final charge's relaxation energy. Light's energies are vertical ones, between the level and that band's edge. They're given where they lie in the gap and both charges keep the carrier on the defect, and don't show that it glows. A width is at half height, for a Gaussian. It takes one vibration along the line for all those in the cell, and so is narrower than they would give wherever soft and stiff ones both take part. A cross-section is for direct capture by many phonons alone, into one final structure, and is the coefficient over √(3kT/m), with the density-of-states mass. It leaves out capture through excited or hydrogen-like states, other vibrations, Auger capture and light, so a real one can be far larger. The carrier is taken to be in its band, though many oxides trap holes by themselves. A host's atom between the sites, with an empty site beside it, has sometimes just swung aside by about 1 Å, with its bonds whole. A small v is a vacancy.", "notes_with_values_in_HSE06_unless_they_name_another_method": ["Some of these results are doubtful; see the notes after them."], "band_gap_eV": {"HSE06": 7.82, "DD-r²SCAN": 10.58, "HISS": 8.97, "r²SCAN": 6.61}, "level_above_valence_band_eV": {"HSE06": 4.88, "DD-r²SCAN": 6.79, "HISS": 5.63, "r²SCAN": 3.98}, "distance_between_the_minima_u½Å": {"HSE06": 6.45, "DD-r²SCAN": 6.96, "HISS": 6.75, "r²SCAN": 6.24}, "longest_move_of_an_atom_Å": {"HSE06": 0.47, "DD-r²SCAN": 0.48, "HISS": 0.48, "r²SCAN": 0.46}, "part_of_each_relaxation_energy_from_ions_beyond_the_cell_eV": 0.33, "states": [{"charge": 0, "net_spin_μB": 1, "structure_in_HSE06": "One N lies on a 2-fold site of O, with 1 O at 1.30 Å and 2 Si at 1.74 Å. One O lies between the sites, with 1 N at 1.30 Å, 4 Si at 2.41 to 3.04 Å and 7 O at 2.58 to 2.92 Å. Those two atoms are 1.30 Å apart. Only an atom's twelve nearest neighbours are counted, and others may be as near as the last.", "relaxation_energy_eV": {"HSE06": 2.5, "DD-r²SCAN": 2.79, "HISS": 2.67, "r²SCAN": 2.36}, "phonon_energy_meV": {"HSE06": 24, "DD-r²SCAN": 23, "HISS": 23, "r²SCAN": 24}, "Huang_Rhys_factor": {"HSE06": 95.0, "DD-r²SCAN": 110.0, "HISS": 100.0, "r²SCAN": 87.0}}, {"charge": -1, "net_spin_μB": 0, "structure_in_HSE06": "One N lies 0.32 Å from a 2-fold site of O, with 1 O at 1.43 Å and 2 Si at 1.70 Å. One O lies between the sites, with 1 N at 1.43 Å, 1 Si at 1.83 Å and 1 O at 2.29 Å. Those two atoms are 1.43 Å apart.", "relaxation_energy_eV": {"HSE06": 2.06, "DD-r²SCAN": 2.04, "HISS": 2.09, "r²SCAN": 2.0}, "phonon_energy_meV": {"HSE06": 34, "DD-r²SCAN": 32, "HISS": 33, "r²SCAN": 34}, "Huang_Rhys_factor": {"HSE06": 54.0, "DD-r²SCAN": 56.0, "HISS": 56.0, "r²SCAN": 52.0}}], "electron_capture": {"reaction": "N_i(0) + e⁻ → N_i(-1)", "centre": "neutral", "energy_released_eV": {"HSE06": 2.95, "DD-r²SCAN": 3.79, "HISS": 3.35, "r²SCAN": 2.63}, "Marcus's_barrier_eV": {"HSE06": 0.05, "DD-r²SCAN": 0.19, "HISS": 0.1, "r²SCAN": 0.02}, "emitted_light_eV": {"HSE06": 0.88, "DD-r²SCAN": 1.75, "HISS": 1.26, "r²SCAN": 0.62}, "its_width_at_0_K_eV": {"HSE06": 0.56, "DD-r²SCAN": 0.55, "HISS": 0.56}, "absorbed_light_that_frees_the_carrier_eV": {"HSE06": 5.45, "DD-r²SCAN": 6.58, "HISS": 6.02, "r²SCAN": 4.99}, "doubts_on_the_cross_section": "With the coupling at N_i(0) instead, HSE06 gives 1.2e-21 cm².", "direct_multiphonon_cross_section_at_300_K_cm²": {"HSE06": 1.4e-16, "DD-r²SCAN": 9.2e-21, "HISS": 3.7e-18, "r²SCAN": 1e-15}, "its_range_among_the_hybrids_in_decades": 4.2, "in_HSE06": {"coupling_eV_per_u½Å": 0.013, "coupling_taken_at": "N_i(-1)", "Sommerfeld_factor_at_300_K": 1.0, "coefficient_at_300_K_cm³_per_s": 2.4e-09, "cross_section_cm²": {"150 K": 1.2e-16, "450 K": 1.9e-16}, "its_activation_energy_near_300_K_eV": 0.02}}, "hole_capture": {"reaction": "N_i(-1) + h⁺ → N_i(0)", "centre": "attractive", "energy_released_eV": {"HSE06": 4.88, "DD-r²SCAN": 6.79, "HISS": 5.63, "r²SCAN": 3.98}, "barrier_rests_on_an_extended_curve_in": "DD-r²SCAN and r²SCAN", "barrier_on_the_curves_eV": {"DD-r²SCAN": "over 2.5", "HISS": "not found, as too few points count", "r²SCAN": "0.7 to 1.1, by where the extension begins"}, "Marcus's_barrier_eV": {"HSE06": 0.73, "DD-r²SCAN": 1.98, "HISS": 1.11, "r²SCAN": 0.37}, "emitted_light_eV": {"HSE06": 2.37, "DD-r²SCAN": 4.0, "HISS": 2.96, "r²SCAN": 1.62}, "its_width_at_0_K_eV": {"HSE06": 0.62, "DD-r²SCAN": 0.63, "HISS": 0.63, "r²SCAN": 0.59}, "absorbed_light_that_frees_the_carrier_eV": {"HSE06": 6.94, "DD-r²SCAN": 8.83, "HISS": 7.71, "r²SCAN": 5.99}, "doubts_on_the_cross_section": "With the coupling at N_i(-1) instead, HSE06 gives 5e-23 cm². An attractive centre often captures much faster through its hydrogen-like states.", "direct_multiphonon_cross_section_at_300_K_cm²": {"HSE06": 1.3e-21, "DD-r²SCAN": "under 1e-24"}, "in_HSE06": {"coupling_eV_per_u½Å": 0.015, "coupling_taken_at": "N_i(0)", "Sommerfeld_factor_at_300_K": 63.0, "coefficient_at_300_K_cm³_per_s": 7.5e-15, "cross_section_cm²": {"150 K": 7.5e-22, "450 K": 3.7e-21}, "its_activation_energy_near_300_K_eV": 0.05}}, "agreement_between_methods": {"the_level_lies": {"in the gap's upper half": "HSE06, DD-r²SCAN, HISS and r²SCAN"}, "the_lower_barrier_on_the_curves_is": {"the electron's": "HSE06 and DD-r²SCAN"}, "the_electron's_capture_is": {"inverted": "HSE06, DD-r²SCAN, HISS and r²SCAN"}, "the_hole's_capture_is": {"inverted": "HSE06, DD-r²SCAN, HISS and r²SCAN"}, "range_of_λ_among_the_hybrids_as_percent_of_its_mean": 6}, "atoms_in_HSE06": {"orbital_that_takes_the_carrier": "By Löwdin's projections at x = 0.5 and one k-point, which can make like atoms differ, it has 52% on O1 (mostly p) and 34% on N1 (mostly p), and 0% on the half of the atoms that is furthest from the defect.", "bonds_and_near_distances_that_change_most_Å_from_0_to_-1": ["Si3–O1 2.735 → 1.832", "Si3–O3 1.619 → 1.776", "N1–O1 1.301 → 1.429", "Si3–O2 1.611 → 1.661", "Si1–N1 1.741 → 1.698", "Si2–N1 1.745 → 1.703"], "columns": "atom | place at x = 0, in Å from the defect's middle | move to x = 1, in Å | moments at x = 0 and 1, in μB | Bader charges likewise", "nearest_atoms": ["N1 | -0.27 -0.56 0.21 | 0.26 0.02 -0.33 | 0.33 0.00 | -1.15 -1.49", "O1 | 0.27 0.56 -0.21 | 0.24 0.17 -0.34 | 0.55 0.00 | -0.49 -0.93", "Si1 | 0.88 -1.15 1.38 | 0.02 0.11 -0.16 | 0.03 0.00 | 3.31 3.31", "Si2 | -1.80 -0.92 -0.53 | 0.20 0.07 -0.07 | 0.03 0.00 | 3.31 3.31", "O2 | 1.03 2.48 -1.75 | -0.02 0.14 0.01 | 0.00 0.00 | -1.67 -1.66", "Si3 | 1.88 1.23 -2.31 | -0.30 -0.15 0.33 | 0.01 0.00 | 3.35 3.35", "O3 | 2.82 1.79 -3.51 | -0.25 -0.11 0.17 | 0.00 0.00 | -1.67 -1.65"]}, "curves_in_HSE06": {"columns": "x | Q in u½Å | the cell's energy in eV above its own minimum, of N_i(0) | of N_i(-1). Brackets mark a point that the curve leaves out, as one charge's electrons are changing their state there or before it, and a dash one that wasn't obtained.", "points": ["-0.89 | -5.71 | 2.614 | 6.002", "-0.66 | -4.29 | 1.415 | 4.503", "-0.45 | -2.89 | 0.616 | 3.340", "-0.24 | -1.52 | 0.164 | 2.466", "0.00 | 0.00 | 0.000 | 1.732", "0.25 | 1.61 | 0.161 | 1.138", "0.50 | 3.22 | 0.601 | 0.642", "0.75 | 4.84 | 1.262 | 0.219", "1.00 | 6.45 | 2.171 | 0.000", "1.22 | 7.86 | 3.393 | 0.356", "1.28 | 8.22 | 3.812 | 0.620", "1.38 | 8.91 | (4.842) | 1.459", "1.47 | 9.49 | – | 2.681"]}, "host_crystal": {"primitive_cell_Å": ["4.9192 0.0000 0.0000", "-2.4596 4.2602 0.0000", "0.0000 0.0000 5.4160"], "supercell_matrix": [[-2, 1, 0], [-2, -3, 0], [2, 1, 2]], "nearest_image_Å": 13, "means_over_directions_in_r²SCAN": {"optical_permittivity": 2.4, "static_permittivity": 4.5, "mean_longitudinal_optical_phonon_meV": 124}, "masses_of_one_band_and_valley_in_HSE06": {"electron": {"density_of_states": 0.49, "harmonic_mean": 0.49}, "hole": {"density_of_states": 4.2, "harmonic_mean": 3.0}}}, "notes_on_the_results": {"notes_with_values_in_HSE06_unless_they_name_another_method": ["In r²SCAN the range of the hole's barrier includes an extension from a point at which two orbitals seem to mix, which tends to be too high.", "A level that involves a strongly relaxed state can depend on the cell. "]}, "run_times": ["HSE06 relaxation and search for lower electronic states in our DFT code, 3 runs (145 atoms): 21 to 27 s each on one H200.", "HSE06 in our DFT code: both charges' relaxations, the points of both curves, and the searches for lower electronic states (145 atoms): 192 s on one H200.", "HSE06 relaxation of the perfect supercell, and band edges in the primitive cell, in our DFT code (144 atoms): 15 s on one H200.", "HSE06 electron–phonon couplings with the band edges in our DFT code (145 atoms): 101 s on one H200.", "DD-r²SCAN in our DFT code: both charges' relaxations, the points of both curves, and the searches for lower electronic states (145 atoms): 210 s on one H200.", "DD-r²SCAN relaxation of the perfect supercell, and band edges in the primitive cell, in our DFT code (144 atoms): 14 s on one H200.", "HISS in our DFT code: both charges' relaxations, the points of both curves, and the searches for lower electronic states (145 atoms): 186 s on one H200.", "HISS relaxation of the perfect supercell, and band edges in the primitive cell, in our DFT code (144 atoms): 24 s on one H200.", "r²SCAN in our DFT code: both charges' relaxations, the points of both curves, and the searches for lower electronic states (145 atoms): 420 s on 32 vCPUs (AMD EPYC).", "r²SCAN relaxation of the perfect supercell, and band edges in the primitive cell, in our DFT code (144 atoms): 10 s on 32 vCPUs (AMD EPYC)."]}